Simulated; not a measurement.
{"formula": "Zn2GaO2N", "space_group": "Cmc2_1", "property": "point defect", "of": {"defect": "O on N's site"}, "method": {"name": "DD-RSH-CAM supercell at one k-point, with the atoms held where r²SCAN left them after a search in PBEsol, and corrected for its size", "program": "VASP 6.6.1, with our DFT code for the band gap and the permittivities, and pydefect 0.10.1 for the correction", "known_error": "This sort of defect wasn't checked systematically, but donors' levels deeper than 0.1 eV were 0.4 eV from measured ones on average, and anion vacancies' 0.2 eV."}, "notes": ["Charges from +1 to −1 were calculated, in a supercell of 72 atoms whose images lie 9.6 Å apart. There, at one mean-value k-point, away from Γ, VASP relaxed nine defect structures with PBEsol, and then, with r²SCAN, the best at each charge that the defect held. A relaxation stops, often at its first step in the second functional, once it is predicted to gain under 4 meV more in the first or 8 meV in the second, and that gain is counted. One that runs out of steps may have up to 50 meV left. The size correction (after Kumagai and Oba) uses a static permittivity of 9.2 to 10.6 by axis.", "Only the nearest neighbours are listed, so longer bonds may be left out.", "The remaining notes are on the crystal's structure and ground state.", "The gap of an oxide of Zn, Cd, In or tetravalent Sn in r²SCAN is often half the real one."], "caution": "Some of these results are doubtful; see the notes after them.", "structure": {"cell": {"a": 9.607, "b": 5.59, "c": 5.229}, "sites": [["Zn", "8b", 0.1613, 0.1707, 0], ["Ga", "4a", 0, 0.3443, 0.4941], ["O", "8b", 0.1602, 0.1729, 0.6118], ["N", "4a", 0, 0.3433, 0.1331]], "relaxed_in": "r²SCAN", "starting_structure": "a calculated one from the Alexandria database"}, "values": {"host_band_gap_eV": 3.53, "stable_charges": [1, 0], "transition_levels": [{"charges": "+1/0", "above_valence_band_eV": 3.5, "below_conduction_band_eV": 0.03, "kind": "shallow donor"}]}, "ground_state": {"method": "r²SCAN", "program": "our DFT code", "energy_above_hull_meV_per_atom": 18, "magnetic_order": "none"}, "notes_on_the_results": {"notes": ["VASP then ran DD-RSH-CAM on two of the defect's structures and on the perfect cell, with the atoms held. Those are the states that were stable in r²SCAN or might become so, and the hybrid hasn't tested any other charge. The valence-band top is the perfect cell's highest level, moved by r²SCAN's step from its k-point to the true top, and the gap of 3.5 eV is DD-RSH-CAM's by our DFT code. DD-RSH-CAM's share of exact exchange falls from 100% at short range to 21% at long range, which is the inverse of the crystal's electronic permittivity, and is half way between at 0.3 Å.", "As the Fermi level rises through the gap, the defect's charge goes from +1 to 0. (+1/0) is shallow: no deeper state of its electron was found, and a hydrogen-like model with a calculated band mass of 0.2 free-electron masses binds it by roughly 0.028 eV. No negative state was found to be stable in the gap.", "Counting from the valence-band top, the study from r²SCAN's energies, in HSE06's gap of 2.6 eV, has (+1/0) shallow, about 0.028 eV from the conduction-band bottom by a hydrogen-like model.", "At a charge of +1, it has 2 Ga at 1.94 Å and 2 Zn at 2.06 Å, where N had 2 Ga at 1.89 Å and 2 Zn at 1.95 Å.", "In DD-RSH-CAM some of the charge is in a band at a charge of 0, so that state is left out.", "At a charge of −1 the extra electrons spread widely from each of the search's usual starting structures that settled in PBEsol, whose conduction band lies too low. So three distorted starting structures were relaxed again at a k-point where that band lies 1.26 eV higher. The lowest structure that kept those electrons localised was relaxed in r²SCAN at the usual k-point, but gave no such state there. A DX centre isn't ruled out.", "These further numbers aren't settled. A state at a charge of 0 isn't counted, since some of the charge is in a band. If it is counted, then by DD-RSH-CAM's own states, at +1 and 0, (+1/0) lies 0.26 eV inside the conduction band. The energy of so spread an electron depends on the cell. At its one k-point, the perfect crystal's lowest empty level lies 1.02 eV above the conduction-band bottom, and the electron gains up to 0.40 eV by exchange with itself.", "A shallow level's depth isn't the hybrid's own, since the model takes its mass and permittivity from the study in r²SCAN. In our tests on nine oxides of Zn, Cd or main-group metals, DD-RSH-CAM's gap was always wider than the measured one, by 0.7 eV on average. So this gap may be too wide, and levels may lie nearer one edge or both than is given."]}, "run_times": {"this_property": ["Our DFT code, r²SCAN DFPT permittivity and Born charges with their ground state (12 atoms, 5×5×5 k-mesh, further k-points of its own for the field's response): 55 s on 16 vCPUs (AMD EPYC).", "Our DFT code, RPA@r²SCAN dielectric matrix at one q-point with its ground state (12 atoms, 4 k-points, 1,260 empty bands, 150 eV screening cutoff): 20 s on 16 vCPUs (AMD EPYC).", "Our DFT code, DD-RSH-CAM single point (12 atoms, 64 k-points): 51 s on 16 vCPUs (AMD EPYC).", "Our DFT code, r²SCAN single point (12 atoms, 72 k-points): 18 s on 4 vCPUs (AMD EPYC 7R43).", "Our DFT code, HSE06 single point (12 atoms, 64 k-points): 21 s on 16 vCPUs (AMD EPYC).", "Our DFT code, r²SCAN single point with band energies (12 atoms, 126 k-points, bands at 4 k-points): 10 s on 4 vCPUs (Intel Xeon Platinum 8375C).", "Our DFT code, r²SCAN DFPT Γ-point phonons, permittivity and Born charges with their ground state (12 atoms, 5×5×5 k-mesh, further k-points of its own for the field's response): 4.1 min on 4 vCPUs (Intel Xeon Platinum 8488C).", "pydefect, finite-size charge corrections, 10 runs: 2 to 3 s each on 4 vCPUs (AMD EPYC), summing to 26 s.", "Its runs, timed or not, include those on the perfect crystal, and the semilocal search for the defect's structures."]}}